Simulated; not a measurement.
{"formula": "CsLiMnSe2", "space_group": "I-4m2", "property": "magnetic ground state among collinear orders", "method": {"name": "r²SCAN+rVV10", "program": "dft", "known_error": "On insulators without a U in our tests, it told rightly whether a magnet has a net moment or is an antiferromagnet in 124 of 135, missed measured ordered moments by 0.4 μB on average, and gave an order to 9 of 22 that really have none. Its competing phases and elements may have used any of our builds. Put on one zero, their energies agreed within 0.13 meV per atom in nine of ten, but about one magnetic run in fifty ended in another state."}, "notes": ["The moments are spins alone, and a site's is that within a sphere whose radius is about 0.4 of its atom's shortest bond.", "Without a U, the gap in r²SCAN+rVV10 of a compound with moments on an open d shell can be several times too narrow."], "caution": "Some of these results are doubtful; see the notes after them.", "structure": {"cell": {"a": 4.264, "c": 14.447}, "sites": [["Cs", "2a", 0, 0, 0], ["Li", "2c", 0, 0.5, 0.25], ["Mn", "2d", 0, 0.5, 0.75], ["Se", "4e", 0, 0, 0.3465]], "relaxed_in": "r²SCAN+rVV10", "starting_structure": "a calculated one, made by putting other elements into a structure from the Materials Project or the Crystallography Open Database and relaxing it with the learned potential PET-OMat"}, "values": {"magnetic_order": "antiferromagnetic", "kind_of_order_is_decided_in_this_method": true, "net_moment_μB_per_formula_unit": 0.0, "site_moments_μB": {"Mn": [4.2, -4.2]}, "list_of_orders": [{"order": "the ground state's order (spins opposed in all of the Mn–Mn pairs at 4.29 Å and half at 7.84 Å)", "energy_meV_per_magnetic_atom": -99}, {"order": "spins opposed in half of the Mn–Mn pairs at 4.29 Å and half at 7.84 Å", "energy_meV_per_magnetic_atom": -50}, {"order": "spins opposed in none of the Mn–Mn pairs at 4.29 Å and all at 7.84 Å", "energy_meV_per_magnetic_atom": -2.4}, {"order": "parallel spins", "energy_meV_per_magnetic_atom": 0}]}, "ground_state": {"method": "r²SCAN+rVV10", "program": "dft", "energy_above_hull_meV_per_atom": 0}, "notes_on_the_results": {"notes": ["By their coarse meshes of k-points, the list's energies can be several meV off.", "Spins are opposed in all of the Mn–Mn pairs at 4.26 Å and in none at 6.03 Å. The spins form alternating (110) layers, 3.0 Å apart.", "This is the lowest state found from four collinear starts. The list's distances and energies, per Mn, are from rougher runs with fewer k-points, on the structure relaxed from parallel spins. With the two compared states relaxed and with the full k-points, this state lies 103 meV per Mn below parallel spins."]}}